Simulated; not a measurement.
{"formula": "La5Si2Te", "space_group": "I4/mcm", "property": "electric field gradients and quadrupole couplings", "method": {"name": "r²SCAN", "program": "dft", "known_error": "In our tests on 74 crystals, none a known magnet or with a U, 83 quadrupole couplings lay typically 10% from the measured ones, but small ones can be far off, and in four salts with nearly degenerate d orbitals Fe's Mössbauer splittings were mostly 1.6 to 3 times too large."}, "notes": ["The gradients are for atoms at rest. Vzz is the tensor's principal value of largest size. A coupling is the size of eQVzz/h, for the isotope's tabulated quadrupole moment Q (Stone, IAEA, INDC(NDS)-0833, 2021). A site's number counts its element's sites in the structure's order.", "Spin–orbit coupling is left out, which can move the gradients at and beside Te. In our tests it moved some heavy elements' by next to nothing, and Bi's in Bi₂Se₃ by over half.", "The gradients are those of the magnetic state, whose order, uneven filling of the orbitals or slight distortion can give a site a gradient or an asymmetry that the structure's symmetry forbids. Where it makes a site's atoms differ, the largest is given. An NQR line leaves out the hyperfine field of that order, which would split it.", "The remaining notes are on the crystal's structure and ground state.", "r²SCAN can give a metal moments that are too large, or that the real one lacks, and can choose the wrong order."], "caution": "Some of these results are doubtful; see the notes after them.", "values": {"sites": {"La1": {"Vzz_1e21_V_per_m2": 20.8, "asymmetry": 0.0, "Vzz_axis": "along c", "isotope": "139La", "quadrupole_coupling_size_MHz": 104, "highest_NQR_line_MHz": 22.2}, "La2": {"Vzz_1e21_V_per_m2": -4.23, "asymmetry": 0.31, "Vzz_axis": "at 42° to its shortest bond (to Si)", "isotope": "139La", "quadrupole_coupling_size_MHz": 21.0, "highest_NQR_line_MHz": 4.47}, "Si": {"Vzz_1e21_V_per_m2": 3.94, "asymmetry": 0.4}, "Te": {"Vzz_1e21_V_per_m2": 6.76, "asymmetry": 0.0}}}, "structure": {"cell": {"a": 8.098, "c": 14.737}, "sites": [["La", "4c", 0, 0, 0], ["La", "16l", 0.1698, 0.6698, 0.1373], ["Si", "8h", 0.3817, 0.8817, 0], ["Te", "4a", 0, 0, 0.25]], "relaxed_in": "r²SCAN", "starting_structure": "a calculated one from the Alexandria database"}, "ground_state": {"method": "r²SCAN", "program": "dft", "energy_above_hull_meV_per_atom": 42, "magnetic_order": "ferromagnetic"}, "notes_on_the_results": {"notes": ["At Si and Te, a coarser mesh of k-points may change the gradient by up to a quarter, or by 0.04 × 10²¹ V/m² where it is small.", "The remaining notes are on the crystal's structure and ground state.", "Started from a learned potential's guess instead, DFT relaxes the crystal into another form, with space group I4/mcm and 30.65 Å³ per atom, which is 8 meV per atom lower, and which the energy above the hull doesn't count."]}, "run_times": {"this_property": ["r²SCAN single point with electric field gradients, 2 runs (16 atoms, spin-polarised): 69 s (200 k-points) and 1.8 min (432 k-points) on 16 vCPUs (Intel Xeon)."]}}